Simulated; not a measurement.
{"formula": "SrGeV2O8", "space_group": "C2/c", "property": "lattice thermal conductivity", "of": {"temperature_K": 600}, "method": {"name": "the phonons' Boltzmann equation with three-phonon, four-phonon and isotope scattering, and wave-like tunnelling between branches, on forces from r²SCAN", "program": "The DFT code, phono3py 4.13 and FourPhonon 1.3, with our own scripts for the force constants", "known_error": "In our test of r²SCAN near 300 K on 7 crystals with such strongly damped phonons, it was typically a factor of 1.4 from the measured value, and mostly too low."}, "notes": ["The crystal is taken as perfectly ordered, and any mixing of its elements on one kind of site, as in a solid solution, would usually lower the conductivity, and greatly if their masses differ widely.", "The conductivity is a mean over directions, for the perfect lattice as it is at 0 K, whether or not that survives to this temperature.", "The force constants were fitted to the forces in 70 randomly displaced supercells, with Born charges found by perturbation theory with r²SCAN.", "The strongest bonds set the cubic forces' share, which says little of a loosely held atom.", "The carriers' medians are weighted by the heat that each mode carries, and that of the free path needn't be the product of the other two. These medians follow whichever modes still carry the heat, so more scattering can raise them.", "Branches are counted from the lowest at each wavevector.", "The phonons' mesh has 270 wavevectors, and a listed mode's share of the heat is that of all its equivalent wavevectors together. The modes nearest Γ also stand for the longer waves that the mesh misses, so their shares, and those of the lowest frequencies, depend on the mesh.", "Tunnelling between branches is in the conductivity, and is left out of the shares of the heat and of the medians.", "An element's sites are numbered in the order in which the structure lists them.", "Wavevectors q are in the reciprocal axes of the conventional cell.", "The remaining notes are on the crystal's structure and ground state.", "In our tests on thirteen oxides of pentavalent V, the gap in r²SCAN was from 13% narrower than the measured one to 30% wider, and more often wider."], "caution": "Some of these results are doubtful; see the notes after them.", "values": {"conductivity_W_per_m_K": 1.8, "conductivity_by_axis_W_per_m_K": {"a": 1.5, "b": 2.4, "c": 1.6}, "principal_conductivities_W_per_m_K": [1.5, 1.6, 2.4], "isotopically_pure_conductivity_W_per_m_K": 1.8, "conductivity_in_100_nm_grains_W_per_m_K": 1.6, "conductivity_by_axis_within_one_100_nm_grain_W_per_m_K": {"a": 1.4, "b": 2.1, "c": 1.5}, "frequency_below_which_heat_is_carried_in_100_nm_grains_cm-1": {"50%": 62, "90%": 445}, "percent_of_heat_by_the_lowest_three_branches_in_100_nm_grains": 58, "lattice_thermal_diffusivity_mm2_per_s": 0.67, "isochoric_heat_capacity_MJ_per_m3_K": 2.72, "heat_carriers": {"median_free_path_nm": 10, "median_speed_km_per_s": 2.7, "median_lifetime_ps": 3.1, "percent_of_heat_capacity_that_carries_half_the_heat": 0.51}, "frequency_below_which_heat_is_carried_cm-1": {"50%": 56, "90%": 397}, "percent_of_heat_by_frequency_cm-1": {"0 to 100": 70, "100 to 200": 9, "200 to 300": 5, "300 to 400": 7, "400 to 500": 2, "500 to 600": 0, "600 to 700": 0, "700 to 800": 3, "over 800": 4}, "percent_of_heat_by_branch": {"1": 25, "2": 22, "3": 18, "4": 2, "5": 1, "6": 1, "7 to 72": 31}, "modes_that_carry_the_most_heat": [{"branch": 3, "at": "q = (0, 1/9, 0)", "equivalent_wavevectors": 2, "frequency_cm-1": 47, "speed_km_per_s": 6.6, "lifetime_ps": 8.0, "percent_of_heat": 4.4}, {"branch": 1, "at": "q = (0, 1/9, 0)", "equivalent_wavevectors": 2, "frequency_cm-1": 22, "speed_km_per_s": 3.1, "lifetime_ps": 31, "percent_of_heat": 3.8}, {"branch": 2, "at": "q = (0, 1/9, 0)", "equivalent_wavevectors": 2, "frequency_cm-1": 25, "speed_km_per_s": 3.5, "lifetime_ps": 21, "percent_of_heat": 3.3}, {"branch": 2, "at": "q = (0, 0, 1/5)", "equivalent_wavevectors": 2, "frequency_cm-1": 30, "speed_km_per_s": 3.1, "lifetime_ps": 19, "percent_of_heat": 2.8}, {"branch": 2, "at": "q = (1/3, 0, 0)", "equivalent_wavevectors": 2, "frequency_cm-1": 29, "speed_km_per_s": 3.6, "lifetime_ps": 14, "percent_of_heat": 2.7}, {"branch": 3, "at": "q = (1/3, 1/9, −1/5)", "equivalent_wavevectors": 4, "frequency_cm-1": 60, "speed_km_per_s": 5.4, "lifetime_ps": 3.7, "percent_of_heat": 2.7}, {"branch": 1, "at": "q = (1/3, 0, −1/5)", "equivalent_wavevectors": 2, "frequency_cm-1": 27, "speed_km_per_s": 3.0, "lifetime_ps": 19, "percent_of_heat": 2.6}, {"branch": 1, "at": "q = (0, 0, 1/5)", "equivalent_wavevectors": 2, "frequency_cm-1": 23, "speed_km_per_s": 2.9, "lifetime_ps": 20, "percent_of_heat": 2.5}], "heat_capacity_weighted_anharmonic_linewidth_percent_of_frequency": 5.4, "cubic_forces_at_classical_thermal_displacements_percent_of_harmonic": 20, "four_phonon_percent_of_heat_carrying_phonons_scattering": 14, "tunnelling_percent_of_conductivity": 35}, "structure": {"cell": {"a": 16.304, "b": 5.492, "c": 8.427, "beta": 119.12}, "sites": [["Sr", "4e", 0, 0.669, 0.25], ["Ge", "4c", 0.25, 0.25, 0], ["V", "8f", 0.1469, 0.2305, 0.2655], ["O", "8f", 0.0405, 0.28, 0.0954], ["O", "8f", 0.1444, 0.0536, 0.8613], ["O", "8f", 0.1686, 0.4755, 0.414], ["O", "8f", 0.2274, 0.225, 0.1954]], "relaxed_in": "r²SCAN", "starting_structure": "a guess, made by putting other elements into another crystal's structure, and relaxing or resizing it with learned potentials"}, "ground_state": {"method": "r²SCAN", "program": "dft", "energy_above_hull_meV_per_atom": 0, "magnetic_order": "none"}, "notes_on_the_results": {"notes": ["The direction of the lowest principal value lies 7° from the normal to b and c.", "The conductivity would be 12% higher without four-phonon scattering, and unchanged in the relaxation-time approximation.", "Our own correction for the longest sound waves, which phono3py's mesh samples poorly, gives 11% of the conductivity.", "The grains' walls are taken to scatter every phonon. The conductivity in grains includes 0.64 W/(m K) of tunnelling, which was calculated again with the walls' scattering added to the modes' widths. The values by axis within one grain include tunnelling.", "Tunnelling isn't calculated again for the mean values without four-phonon scattering and with one isotope of each element, but is held at 0.64 W/(m K).", "By the fitted force constants, the lowest optical mode at Γ is 74 cm⁻¹, moving the atoms mostly along b, with 63% of its kinetic energy on Sr and 27% on O (13% on O3); and the lowest mode of the waves that double the cell, at the zone-boundary point q = (1, 0, 0), is 49 cm⁻¹, moving the atoms mostly along c, with 38% of its kinetic energy on O (12% on O4 and 11% on O2), 32% on V and 27% on Ge. A mode can be low because its atoms are heavy, so these shares needn't show which atom is held most loosely.", "At 600 K its phonons are strongly damped. Heat then also shifts their frequencies, which is left out, and can change the value by a third or more.", "A separate calculation of its harmonic spectrum, by frozen waves, found no imaginary mode at its own wavevectors."]}, "run_times": {"this_property": ["Drawing of randomly displaced supercells: 3 s on 4 vCPUs (Intel Xeon).", "r²SCAN single point, 74 runs: from 7 s (120 atoms, 2 k-points) to 31 s (120 atoms, 6 k-points) on 16 vCPUs (AMD EPYC), summing to 20 min.", "r²SCAN DFPT permittivity and Born charges with their ground state (24 atoms, 36 k-points, further k-points of its own for the field's response): 20 s on 16 vCPUs (AMD EPYC).", "phono3py and FourPhonon, phonon Boltzmann transport with three-phonon scattering and randomly sampled four-phonon processes, after a fit of force constants to given forces (24 atoms, 270 three-phonon q-points): 6.0 min on 16 vCPUs (AMD EPYC).", "Together these used 7.1 vCPU-hours."]}}